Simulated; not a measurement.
{"formula": "SbAs2P", "space_group": "Pm", "property": "lattice thermal conductivity", "of": {"temperature_K": 600}, "method": {"name": "the phonons' Boltzmann equation with three-phonon, four-phonon and isotope scattering but none by electrons, and wave-like tunnelling between branches, on forces from r²SCAN+rVV10", "program": "The DFT code, phono3py 4.13 and FourPhonon 1.3, with our own scripts for the force constants", "known_error": "In our test of r²SCAN+rVV10 near 300 K on 14 crystals of layers or chains, and none of molecules, it was typically a factor of 1.4 from the measured value, and mostly too high. None of those was a metal or a magnet, or held hydrogen."}, "notes": ["Sb and As are ordered here on sites with like surroundings, over which a real sample may mix them at random. The conductivity is the ordered model's. Scattering by disorder is left out, so the disordered alloy's may be several times lower, above all where it mixes unlike masses.", "The conductivity is a mean over directions, for the perfect lattice as it is at 0 K, whether or not that survives to this temperature.", "The force constants were fitted to the forces in 250 randomly displaced supercells, without the long-range forces of Born charges, which need a gap.", "Across weak bonds the value is the least sure: in three layered crystals, other random supercells moved it by 11 to 24%, and the ratio of the best direction to the worst by up to 37%.", "The strongest bonds set the cubic forces' share, which says little of a loosely held atom.", "The carriers' medians are weighted by the heat that each mode carries, and that of the free path needn't be the product of the other two. These medians follow whichever modes still carry the heat, so more scattering can raise them.", "The carriers' speed along a direction is only its part that way, and the figures that name no direction are of the mean.", "Branches are counted from the lowest at each wavevector.", "The phonons' mesh has 3,553 wavevectors, and a listed mode's share of the heat is that of all its equivalent wavevectors together. The modes nearest Γ also stand for the longer waves that the mesh misses, so their shares, and those of the lowest frequencies, depend on the mesh. The four-phonon rates are sampled at random, so the lifetime and share of a mode that is scattered mostly that way can be far off.", "Tunnelling between branches is in the conductivity, and is left out of the shares of the heat and of the medians.", "The grains' walls are taken to scatter every phonon. The values by axis within one grain include tunnelling.", "An element's sites are numbered in the order in which the structure lists them.", "The heat capacity and the diffusivity too are the vibrations' alone.", "The supercells' electrons are smeared by 0.2 eV, which weakens any anomaly that comes from the Fermi surface.", "Wavevectors q are in the reciprocal axes of the conventional cell.", "The values leave out spin–orbit coupling."], "values": {"conductivity_W_per_m_K": 2.9, "conductivity_by_axis_W_per_m_K": {"a": 0.98, "b": 6.1, "c": 1.8}, "principal_conductivities_W_per_m_K": [0.9, 1.8, 6.1], "isotopically_pure_conductivity_W_per_m_K": 2.9, "conductivity_in_100_nm_grains_W_per_m_K": 2.4, "conductivity_by_axis_within_one_100_nm_grain_W_per_m_K": {"a": 0.79, "b": 5.0, "c": 1.4}, "frequency_below_which_heat_is_carried_in_100_nm_grains_cm-1": {"50%": 65, "90%": 100}, "percent_of_heat_by_the_lowest_three_branches_in_100_nm_grains": 62, "lattice_thermal_diffusivity_mm2_per_s": 1.7, "isochoric_heat_capacity_MJ_per_m3_K": 1.71, "heat_carriers": {"median_free_path_nm": 12, "median_speed_km_per_s": 1.8, "median_lifetime_ps": 6.2, "percent_of_heat_capacity_that_carries_half_the_heat": 4.0}, "heat_carriers_along_the_best_direction": {"median_speed_km_per_s": 1.7, "median_lifetime_ps": 5.8, "percent_of_heat_capacity_that_carries_half_the_heat": 3.5}, "heat_carriers_along_the_worst_direction": {"median_speed_km_per_s": 1.1, "median_lifetime_ps": 7.7, "percent_of_heat_capacity_that_carries_half_the_heat": 0.76}, "frequency_below_which_heat_is_carried_cm-1": {"50%": 60, "90%": 95}, "percent_of_heat_by_frequency_cm-1": {"0 to 20": 8, "20 to 40": 21, "40 to 60": 21, "60 to 80": 26, "80 to 100": 15, "100 to 120": 2, "120 to 140": 1, "over 140": 5}, "percent_of_heat_by_branch": {"1": 19, "2": 22, "3": 25, "4": 16, "5": 11, "6": 2, "7 to 12": 5}, "modes_that_carry_the_most_heat": [{"branch": 3, "at": "q = (0, 1/19, 0)", "equivalent_wavevectors": 2, "frequency_cm-1": 22, "speed_km_per_s": 4.5, "lifetime_ps": 63, "percent_of_heat": 2.1}, {"branch": 3, "at": "q = (0, 1/19, 1/11)", "equivalent_wavevectors": 4, "frequency_cm-1": 29, "speed_km_per_s": 4.0, "lifetime_ps": 30, "percent_of_heat": 1.4}, {"branch": 3, "at": "q = (1/17, 1/19, −1/11)", "equivalent_wavevectors": 4, "frequency_cm-1": 31, "speed_km_per_s": 4.1, "lifetime_ps": 23, "percent_of_heat": 1.1}, {"branch": 3, "at": "q = (1/17, 1/19, 0)", "equivalent_wavevectors": 4, "frequency_cm-1": 27, "speed_km_per_s": 4.2, "lifetime_ps": 20, "percent_of_heat": 1.0}, {"branch": 2, "at": "q = (0, 0, 1/11)", "equivalent_wavevectors": 2, "frequency_cm-1": 13, "speed_km_per_s": 2.3, "lifetime_ps": 81, "percent_of_heat": 0.8}, {"branch": 1, "at": "q = (0, 1/19, 0)", "equivalent_wavevectors": 2, "frequency_cm-1": 11, "speed_km_per_s": 2.4, "lifetime_ps": 82, "percent_of_heat": 0.8}, {"branch": 3, "at": "q = (0, 2/19, 1/11)", "equivalent_wavevectors": 4, "frequency_cm-1": 46, "speed_km_per_s": 4.1, "lifetime_ps": 19, "percent_of_heat": 0.7}, {"branch": 3, "at": "q = (0, 0, 1/11)", "equivalent_wavevectors": 2, "frequency_cm-1": 21, "speed_km_per_s": 4.0, "lifetime_ps": 22, "percent_of_heat": 0.6}], "heat_capacity_weighted_anharmonic_linewidth_percent_of_frequency": 2.2, "that_linewidth_without_four_phonon_scattering_percent": 1.2, "cubic_forces_at_classical_thermal_displacements_percent_of_harmonic": 25, "four_phonon_percent_of_heat_carrying_phonons_scattering": 26, "tunnelling_percent_of_conductivity": 2}, "structure": {"cell": {"a": 4.388, "b": 3.755, "c": 6.007, "beta": 105.59}, "sites": [["Sb", "1a", 0, 0, 0], ["As", "1a", 0.0346, 0, 0.5583], ["As", "1b", 0.4121, 0.5, 0.5507], ["P", "1b", 0.403, 0.5, 0.1535]], "relaxed_in": "r²SCAN+rVV10", "starting_structure": "a calculated one from the Alexandria database"}, "ground_state": {"method": "r²SCAN+rVV10", "program": "dft", "energy_above_hull_meV_per_atom": 88, "magnetic_order": "none"}, "notes_on_the_results": {"notes": ["The direction of the lowest principal value lies 3° from the normal to b and c.", "In r²SCAN+rVV10 the crystal has no gap, or one of under 0.1 eV. Heat that electrons carry, which is most of a good metal's, is left out, and so is their scattering of phonons. In our test, InAs, InSb and black phosphorus, whose calculated gaps are under 0.1 eV, came within 13% of their measured conductivities. Cu, TiC and θ-TaN came within 15% of the lattice's part in published calculations that have that scattering, but W was 4 times as high. Al was about 2 to 3.5 times as high as published even without it. TiN, HfN, TaC and NbC, which were checked for their high values, were 4 to 9 times as high as published lattice parts.", "The conductivity would be 54% higher without four-phonon scattering, and 7% lower in the relaxation-time approximation. The rise without four-phonon scattering is more than those collisions' share suggests, partly since it rests on modes with little other scattering, which are sampled coarsely.", "Our own correction for the longest sound waves, which phono3py's mesh samples poorly, gives 6% of the conductivity.", "By the fitted force constants, the lowest optical mode at Γ is 56 cm⁻¹, moving the atoms mostly along a, with 51% of its kinetic energy on As (29% on As1 and 22% on As2) and 41% on Sb; and the lowest mode of the waves that double the cell, at q = (1/2, 0, 0), is 30 cm⁻¹, moving the atoms mostly along c, with 48% of its kinetic energy on As (24% on As1 and 24% on As2) and 43% on Sb. Under 40 cm⁻¹ the fit can be off by tens of cm⁻¹, and can hide a weak instability. A mode can be low because its atoms are heavy, so these shares needn't show which atom is held most loosely.", "A separate calculation of its harmonic spectrum, by frozen waves, found no imaginary mode at its own wavevectors."]}, "run_times": {"this_property": ["Drawing of randomly displaced supercells: 2 s on 4 vCPUs (AMD EPYC).", "r²SCAN+rVV10 single point, 254 runs: from 7 s (16 atoms, 36 k-points) to 68 s (32 atoms, 4×4×4 k-mesh) on 16 vCPUs (Intel Xeon), summing to 91 min.", "phono3py and FourPhonon, phonon Boltzmann transport with three-phonon scattering and randomly sampled four-phonon processes, after a fit of force constants to given forces (4 atoms, 3,553 three-phonon q-points): 6.0 min on 16 vCPUs (AMD EPYC).", "Together these used 26 vCPU-hours."]}}